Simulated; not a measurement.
{"material": "amorphous Zr₅₄La₄₆ oxide", "nominal_atomic_percent": {"La": 16.61, "O": 63.9, "Zr": 19.49}, "how_its_cells_were_made": "The learned potential PET-MAD-S 1.6 cooled 6 melts of about 97 atoms (starting temperature 3900 to 4500 K) at 87 to 270 K/ps, with its pressure corrected to DFT's, to 45% of their starting temperature, and then to 300 K in a few ps. VASP, in r²SCAN+rVV10 without spin, then relaxed each glass's atoms and volume at 0 K. Springs kept the hot anions from pairing. So fast a quench leaves more disorder than a real glass has, and the composition may really crystallise or unmix.", "cell": "Number 4 of 6. One cell's values scatter about the glass's.", "atoms_in_the_cell": {"La": 16, "O": 62, "Zr": 19}, "structure": {"method": "A learned potential's quench, last relaxed in r²SCAN+rVV10 by our DFT code.", "cubic_cell_side_angstrom": 11.185, "positions_angstrom": {"La": [[1.24, 3.65, 11.09], [1.15, 1.77, 3.54], [9.97, 7.48, 6.35], [3.55, 4.27, 5.99], [4.78, 4.24, 10.12], [7.97, 9.7, 9.22], [6.86, 1.97, 7.69], [4.3, 0.71, 5.48], [1.52, 10.53, 0.43], [10.53, 3.48, 6.23], [6.88, 5.15, 5.99], [2.13, 1.65, 8.22], [2.59, 8.57, 6.66], [4.55, 7.64, 3.67], [7.37, 2.32, 3.95], [4.59, 1.11, 1.04]], "O": [[8.96, 1.05, 10.84], [10.02, 9.11, 8.12], [1.23, 4.94, 6.48], [10.9, 4.48, 3.98], [10.31, 9.73, 10.76], [0.26, 2.89, 1.85], [8.32, 3.45, 2.07], [8.89, 6.15, 1.73], [4.22, 8.77, 8.47], [8.78, 0.46, 7.98], [6.19, 10.7, 7.48], [2.97, 10.82, 7.28], [6.05, 7.39, 10.25], [7.15, 8.06, 7.73], [3.36, 6.39, 7.67], [1.33, 8.53, 2.18], [9.33, 5.44, 7.41], [5.41, 7.29, 6.14], [9.09, 9.38, 2.82], [8.56, 2.96, 9.09], [2.8, 3.82, 8.65], [11.17, 1.12, 7.44], [5.55, 2.81, 5.78], [10.1, 1.18, 4.92], [2.46, 2.14, 5.75], [11.04, 10.96, 2.17], [8.22, 3.18, 5.98], [8.97, 7.0, 10.1], [11.07, 3.53, 8.68], [2.57, 4.06, 3.74], [6.14, 2.34, 10.77], [0.76, 7.45, 7.83], [0.32, 9.71, 5.38], [3.22, 0.32, 10.24], [6.84, 8.51, 4.13], [8.59, 9.56, 5.84], [0.68, 5.68, 1.62], [9.94, 3.9, 0.01], [5.36, 10.18, 2.15], [2.72, 5.71, 10.5], [3.75, 8.38, 0.85], [5.2, 5.26, 4.14], [6.64, 0.14, 4.7], [4.49, 9.54, 5.23], [7.89, 0.7, 2.15], [3.16, 6.13, 2.32], [5.77, 5.09, 8.07], [4.62, 1.57, 8.12], [7.55, 4.7, 10.44], [5.25, 2.51, 2.86], [5.74, 10.45, 10.37], [2.61, 0.59, 2.25], [8.35, 6.37, 4.85], [3.49, 3.3, 0.78], [10.5, 7.42, 3.88], [2.41, 7.06, 4.76], [5.67, 5.13, 1.04], [7.73, 9.56, 0.53], [0.12, 5.89, 9.81], [0.63, 1.36, 10.27], [6.61, 7.58, 1.84], [1.41, 8.38, 10.52]], "Zr": [[8.44, 7.42, 3.22], [10.12, 4.43, 2.07], [1.44, 5.73, 3.6], [6.5, 9.18, 6.08], [5.62, 8.92, 0.48], [4.47, 10.77, 8.79], [9.3, 10.73, 1.02], [7.37, 6.37, 0.31], [1.65, 5.58, 8.37], [2.21, 7.07, 0.7], [9.46, 4.96, 9.37], [4.42, 4.34, 2.43], [10.15, 1.64, 9.17], [10.85, 8.0, 9.62], [7.97, 2.82, 0.12], [10.03, 10.97, 6.31], [7.08, 10.28, 3.08], [0.01, 9.26, 3.4], [5.32, 7.11, 8.21]]}}, "density": {"method": "The volume that VASP's r²SCAN+rVV10 gave after the learned potential's quench.", "known_error": "It was 4% from the measured density (root mean square) in 45 oxide glasses and dense films.", "g_per_cm3": 5.87}, "thermal_conductivity": {"method": "Calculated by the harmonic theory of Allen and Feldman, in r²SCAN+rVV10 without spin, by our plane-wave PAW DFT code. That relaxed the cell's atoms again at its volume, to 0.003 eV/Å, and found its force constants by perturbation theory, at 500 eV and Γ. They were interpolated to 4×4×4 wavevectors, with the long-ranged forces of the Born charges. A mode's diffusivity sums its couplings to the others by the heat flux, and we gave that sum's delta function a Gaussian's standard deviation of 0.99 meV, which is four spacings of the lower half of the modes. The modes have Bose–Einstein statistics, and the structure is frozen at every temperature. Anharmonicity, the long free paths of sound waves, any electrons' heat and a film's interfaces are left out.", "known_error": "It usually reads low, and it failed its check on films. For about 55 bulk oxide glasses at room temperature, it gave a median 0.8 of the measured value, and 0.65 to 1.1 for eight in ten. About a quarter of those were measured as diffusivities, which we multiplied by our own heat capacities. For 19 oxide and nitride films the median was 0.8 too, but that range was 0.5 to 1.6, and it predicted the changes between one laboratory's films no better than assuming none. In–Zn and In–Ga–Zn oxides read 0.45 to 0.75, and no oxide of Hf or Zr could be checked. Other temperatures are nearly unchecked, and the cold values can be much lower still, as Si₃N₄'s was at 100 K.", "at_300_k_w_per_m_k": 0.832, "along_x_y_and_z_at_300_k_w_per_m_k": [0.86, 0.837, 0.799], "by_temperature_w_per_m_k": {"100 K": 0.436, "150 K": 0.597, "200 K": 0.708, "250 K": 0.782, "300 K": 0.832, "400 K": 0.892, "500 K": 0.923, "600 K": 0.942}}, "dielectric_response": {"method": "Perturbation theory in r²SCAN+rVV10 by our DFT code, on a shifted 2×2×2 mesh, with the ions' part from the harmonic modes at Γ. One soft mode can dominate that part in a cell.", "known_error": "These weren't themselves checked against measurements. In 356 oxide cells both constants were a median 2% above those of a method in VASP, whose static constant erred by about 25% against measured oxides. That one was 1.6 to 1.8 times too high for five of nine films with much La or Zr, and only 0.4 to 0.6 of the four highest measured constants, those of Nb₂O₅, SrTa₂O₆, LaLuO₃ and a bismuth borate.", "electronic_dielectric_constant": 4.47, "static_dielectric_constant": 28.2, "mean_born_charges_e": {"La": 4.22, "O": -2.62, "Zr": 4.99}}, "notes_on_the_results": {"remarks": ["1 of the 6 melts showed Bragg peaks at first, and ended amorphous only when cooled again, faster."]}, "run_times": ["r²SCAN+rVV10 relaxation, perturbation theory with a field and Allen–Feldman sums in our DFT code (97 atoms): 634 s on 16 vCPUs (AMD EPYC)."]}